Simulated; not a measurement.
{"formula": "Tl5AsBr8", "space_group": "F-43m", "property": "orbital make-up of the electronic states", "method": {"name": "r²SCAN+rVV10, with Löwdin's projections of the states", "program": "our DFT code", "known_error": "In our tests on 61 crystals, our DFT code and VASP agreed within 0.05 eV on a centre and 1 point on a share nine times in ten, but another choice of orbitals often changes a share by 10 to 60% of itself, and typically moves a centre by 0.1 eV, or by 0.3 for an early metal's d and 0.7 for a metal's p."}, "notes": ["Our DFT code projects the states on free atoms' orbitals, made orthogonal by Löwdin's method, and our own script averages over energy, so counts and shares are approximate.", "A shell's centre is the mean energy of the middle 80% of its filled states, over all its element's atoms, and its marks are the means around their 10% and 90% points. Its count includes its share of the bonds, so a formally empty shell has one too.", "Energies are from the valence-band top, and states are counted down to −17 eV. A shell may have gaps between its marks, so its centre is a mean and needn't be a level. Weight in a distant band can pull a mark far out, and the centre too.", "The shares of the highest filled and the lowest empty state are means over any states that are degenerate with them. Those within 0.3 eV can differ, since a flatter band nearby can outweigh that state.", "The rest of the states lies in shells that aren't named, such as most elements' outer s, or in no orbital, as between the atoms.", "These states are calculated without spin–orbit coupling, which would split Br 4p and Tl 6p.", "The remaining notes are on the crystal's structure and ground state.", "Without spin–orbit coupling, the gap in r²SCAN+rVV10 of a halide of Tl or Pb is typically about 10% too narrow."], "structure": {"cell": {"a": 13.106}, "sites": [["Tl", "4a", 0, 0, 0], ["Tl", "16e", 0.6243, 0.6243, 0.6243], ["As", "4c", 0.25, 0.25, 0.25], ["Br", "16e", 0.3608, 0.3608, 0.3608], ["Br", "16e", 0.8609, 0.8609, 0.8609]], "relaxed_in": "r²SCAN+rVV10", "starting_structure": "a calculated one from the Alexandria database"}, "values": {"filled_shells": {"Tl 6s": {"electrons_per_atom": 1.9, "centre_eV": -3.81, "lower_mark_eV": -5.2, "upper_mark_eV": -0.6}, "Tl 6p": {"electrons_per_atom": 0.8, "centre_eV": null, "lower_mark_eV": null, "upper_mark_eV": -1.1}, "As 4s": {"electrons_per_atom": 2.0, "centre_eV": -10.33, "lower_mark_eV": -15.7, "upper_mark_eV": -0.9}, "As 4p": {"electrons_per_atom": 2.4, "centre_eV": null, "lower_mark_eV": null, "upper_mark_eV": -3.4}, "Br 4p": {"electrons_per_atom": 5.3, "centre_eV": -2.16, "lower_mark_eV": -4.5, "upper_mark_eV": -0.8}}, "shares_within_0.3_eV_of_the_valence_band_top_percent": {"Br 4p": 67, "Tl 6s": 21, "As 4s": 7, "Tl 6p": 3, "As 4p": 1, "the rest": 1}, "shares_within_0.3_eV_of_the_conduction_band_bottom_percent": {"As 4p": 49, "Br 4p": 28, "Tl 6p": 13, "Tl 6s": 2, "the rest": 8}, "shares_of_the_highest_filled_state_percent": {"Br 4p": 67, "Tl 6s": 22, "As 4s": 10, "the rest": 1}, "shares_of_the_lowest_empty_state_percent": {"As 4p": 42, "Br 4p": 25, "Tl 6p": 18, "Tl 6s": 7, "the rest": 8}}, "ground_state": {"method": "r²SCAN+rVV10", "program": "our DFT code", "energy_above_hull_meV_per_atom": 130, "magnetic_order": "none"}, "notes_on_the_results": {"notes": ["Part of Tl 6p lies far down, among the s bands, which pull its lower mark down to −14.3 eV, and can pull its centre too, which comes out at −3.92 eV, so neither is given as a value.", "Part of As 4p lies far down, among the s bands, which pull its lower mark down to −12.2 eV, and can pull its centre too, which comes out at −4.99 eV, so neither is given as a value."]}, "run_times": {"this_property": ["Our DFT code, r²SCAN+rVV10 single point with density of states (14 atoms, 4×4×4 k-mesh, 8×8×8 k-mesh for the density of states): 36 s on 16 vCPUs (Intel Xeon)."]}}